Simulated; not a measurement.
{"what": "The passage of one Cr atom through graphene with no defect.", "series": ["Metals through graphene with no defect (the metal changes)", "Cr through graphene with no defect, under biaxial tension (the strain changes)", "Cr through openings in graphene (the opening changes)", "Cr through sheets with no defect (the sheet changes)"], "method": "Plane-wave PAW DFT in our DFT code, with a smooth cutoff about 480 eV, Gaussian smearing of 0.05 eV, a dipole correction and a search for lower electronic states at each minimum and top. Structures, and every value that names no other method, are from r²SCAN+rVV10 on a shifted 2×2 k-mesh, at its own lattice constant. The values of HSE06+rVV10, rev-vdW-DF2, RPBE are single points at those structures, and not their own minima or saddles. HSE06's rVV10 has our DFT code's own fitted damping. RPBE has no dispersion. Each value under energies includes the change that r²SCAN+rVV10 gave on a shifted 4×4 k-mesh. The periodic cell is neutral, with one guest, and the sheet free-standing, with no substrate, metal film or field. Energies are static, with no zero-point or thermal terms, and with collinear spin and no spin–orbit coupling.", "search": "The learned potential PET-MAD-S 1.6 proposed the structures: it dropped the atom on up to ten spots of each face (or of one, where they're alike) and put it at 16 random places in the sheet, all within 2.3 Å of the cell's middle, and relaxed 7 ways through, of which 1 had its minima relaxed in DFT. The minima and tops given here were then relaxed in r²SCAN+rVV10, with every atom free and the cell fixed, the tops by a climbing elastic band. The atom was also dropped on any of the usual sites that those lacked in r²SCAN+rVV10 itself. The path is the lowest over all those hops, which may be joined through copies by symmetry. Hops that looked far lower than the highest weren't climbed. No path was tried on which the atom stays behind in place of one of the sheet's, so a lower route may exist.", "lab_check": "The barriers are unchecked, as we found no measured one for a metal's passage through a known opening. Against related measurements, mostly on supported sheets or bulk crystals, r²SCAN+rVV10 missed two of our marks. Taking a top under the free atom's energy plus 0.3 eV as passable, it gave 4 of 5 reported outcomes (3 of them inferred with DFT's help), but not the only one that was blocked, Au at bilayer silica. For K on graphene it gave a binding 46% (0.46 eV) stronger, and a height just over 7% lower, than those on graphite, against marks of 25% and 7%. It met our marks on 6 bond lengths in graphene's holes (1.2% off on average; 4 are EXAFS fits of N-doped carbon powders) and on adatoms' sites and magnetism (5 of 6 right, but not Co's site).", "known_errors": "The search can miss a lower path or minimum. A second one, with other random starts and twice the effort, moved 5 of 58 random cases' barriers by over 0.1 eV: one down by 0.4 eV (53%), and four up by 8 to 14%. Another learned potential led DFT to a barrier over 0.1 eV lower in 2 of 27 (by 4 to 5%), and to such a deeper minimum in 1 of 28 (by 7% of its binding). Cells about twice as large moved 10 barriers by 0.05 eV on average (1.5% of their mean, but 45% of the smallest), and their binding energies by up to 7%, though the cases that depend most on the k-mesh weren't among them. In 4 cases VASP, on the same structures, differed by up to 0.02 eV in the barrier (at most 8%) and up to 0.13 eV in the binding energy (29% of that one).", "definitions": "A minimum counts if the guest has pulled none of the sheet's atoms from its place, or else only where no other was found. A landing is the lowest such one that an atom dropped from that side relaxed into, which can lie within the sheet, or at which the proposed paths stopped at over 0.5 Å from the middle on that side, if the way from there has the same top. A barrier is the path's top over that landing, so it leaves out the energy to get away again afterwards. The binding energy is the free atom's and the empty sheet's, less that of the deepest minimum that counts, which needn't lie on the path. A height is over the sheet's middle plane, as that lies about the atom. The solid metal is antiferromagnetic bcc Cr.", "empty_sheet": {"cell": "C72", "unstrained_lattice_constant_A": 2.455, "faces_are_alike": true, "widest_straight_channel_radius_to_the_nuclei_A": 1.42, "buckling_A": 0.02, "cell_moment_muB": {"r²SCAN+rVV10": 0.0, "HSE06+rVV10": 0.0, "rev-vdW-DF2": 0.0, "RPBE": 0.0}, "work_function_of_the_upper_face_eV": 4.26}, "free_atom_moment_muB": {"r²SCAN+rVV10": 6.0, "HSE06+rVV10": 6.0, "rev-vdW-DF2": 6.0, "RPBE": 6.0}, "outcome": "In r²SCAN+rVV10 the cell's moment is 6 μB at the upper landing and 2 at the top, so the barrier assumes that the spin changes freely on the way.", "energies": {"barrier_from_above_eV": {"r²SCAN+rVV10": 7.92, "HSE06+rVV10": 8.75, "rev-vdW-DF2": 7.14, "RPBE": 7.08}, "binding_energy_eV": {"r²SCAN+rVV10": 0.42, "HSE06+rVV10": 0.25, "rev-vdW-DF2": 0.41, "RPBE": -0.05}, "top_over_the_free_atom_eV": {"r²SCAN+rVV10": 7.5, "HSE06+rVV10": 8.5, "rev-vdW-DF2": 6.73, "RPBE": 7.12}, "deepest_minimum_over_the_solid_metal_eV": {"r²SCAN+rVV10": 3.33}, "top_over_the_solid_metal_eV": {"r²SCAN+rVV10": 11.25}}, "agreement": {"barrier_from_above": "The 4 functionals span 1.67 eV (21% of r²SCAN+rVV10's value), and agree on the sign.", "binding_energy": "The 4 functionals span 0.47 eV (112% of r²SCAN+rVV10's value), and differ in sign.", "top_over_the_free_atom": "The 4 functionals span 1.77 eV (24% of r²SCAN+rVV10's value), and agree on the sign."}, "rates": {"about": "log₁₀ of the passages a second of an atom at the upper landing, by Arrhenius's law with an assumed, and not calculated, attempt frequency of 10¹³ per second. It leaves out getting away on the far side, and the atom's leaving by easier ways.", "at_100_C": {"r²SCAN+rVV10": -94.0, "HSE06+rVV10": -105.2, "rev-vdW-DF2": -83.4, "RPBE": -82.6, "spread_in_decades": 22.6}, "at_400_C": {"r²SCAN+rVV10": -46.3, "HSE06+rVV10": -52.5, "rev-vdW-DF2": -40.5, "RPBE": -40.0, "spread_in_decades": 12.5}}, "landing_from_above": {"height_A": 2.36, "nearest_neighbours_A": {"C": [2.43, 2.45]}, "guest_hirshfeld_moment_muB": 5.4, "guest_bader_charge_e": 0.28, "largest_move_of_a_sheet_atom_A": 0.04, "cell_moment_muB": {"r²SCAN+rVV10": 6.0, "HSE06+rVV10": 6.0, "rev-vdW-DF2": 6.0, "RPBE": 5.99}, "work_function_of_the_upper_face_eV": 4.05}, "top_of_the_path": {"height_A": -0.33, "nearest_neighbours_A": {"C": [1.87, 1.91, 1.93, 2.01, 2.29, 2.33]}, "guest_hirshfeld_moment_muB": 2.46, "guest_bader_charge_e": 1.33, "sheet_bonds_opened": ["C–C from 1.42 to 2.99 Å", "C–C from 1.42 to 3.24 Å"], "largest_move_of_a_sheet_atom_A": 2.05, "cell_moment_muB": {"r²SCAN+rVV10": 2.0, "HSE06+rVV10": 2.0, "rev-vdW-DF2": 1.87, "RPBE": 1.99}, "work_function_of_the_upper_face_eV": 4.42, "energy_of_bending_the_sheet_alone_eV": 13.15}, "path": {"about": "From above to below, in r²SCAN+rVV10, without the finer mesh. Energies count from the landing from above, and the images' include the smearing's entropy.", "steps": [{"minimum_eV": 0.0, "height_A": 2.36, "nearest_neighbours_A": {"C": [2.43, 2.45]}}, {"hop": "climbed", "top_eV": 7.92, "images_height_A": [2.36, 2.31, 1.94, 1.08, -0.33, -1.18, -2.01, -2.3, -2.36], "images_eV": [0.0, 0.03, 0.84, 6.53, 7.92, 5.91, 1.32, 0.02, 0.0], "images_cell_moment_muB": [6.0, 6.0, 5.7, 4.0, 2.0, 2.0, 5.5, 6.0, 6.0]}, {"minimum_eV": 0.0, "height_A": -2.36, "nearest_neighbours_A": {"C": [2.43, 2.45]}}]}, "structures": {"about": "Cartesian positions in Å, from r²SCAN+rVV10, of the guest and of 24 of the sheet's atoms about its way.", "cell": [[14.728, 0.0, 0.0], [-7.364, 12.755, 0.0], [0.0, 0.0, 14.0]], "empty": ["C 0.00 1.42 0.00", "C 1.23 0.71 0.01", "C -1.23 3.54 0.00", "C 0.00 2.83 0.00", "C 2.45 -2.83 0.00", "C 1.23 -0.71 0.01", "C 2.45 -1.42 0.01", "C 2.45 1.42 0.01", "C 3.68 0.71 0.01", "C 1.23 3.54 0.00", "C 2.45 2.83 0.01", "C 3.68 -0.71 0.01", "C -3.68 0.71 0.00", "C -2.45 -2.83 0.00", "C -1.23 -3.54 0.00", "C -3.68 -0.71 0.00", "C -2.45 -1.42 0.00", "C -2.45 1.42 0.00", "C -1.23 0.71 0.00", "C -2.45 2.83 -0.01", "C 0.00 -2.83 0.01", "C 1.23 -3.54 0.00", "C -1.23 -0.71 0.00", "C 0.00 -1.42 0.01"], "landing_from_above": ["Cr -1.25 -0.03 2.38", "C 0.01 1.42 0.01", "C 1.23 0.71 0.01", "C -1.23 3.55 0.01", "C 0.00 2.84 0.01", "C 2.46 -2.84 0.00", "C 1.23 -0.71 0.01", "C 2.46 -1.42 0.00", "C 2.46 1.42 0.00", "C 3.68 0.71 -0.01", "C 1.23 3.54 0.00", "C 2.46 2.84 0.00", "C 3.68 -0.71 -0.01", "C -3.69 0.71 0.00", "C -2.46 -2.84 0.01", "C -1.23 -3.55 0.01", "C -3.69 -0.71 0.00", "C -2.46 -1.42 0.01", "C -2.46 1.42 0.01", "C -1.23 0.71 0.04", "C -2.46 2.84 0.01", "C 0.00 -2.84 0.01", "C 1.23 -3.54 0.00", "C -1.23 -0.71 0.04", "C 0.01 -1.42 0.01"], "top_of_the_path": ["Cr -0.58 -0.14 -0.67", "C 0.08 1.43 0.20", "C 1.28 0.73 0.43", "C -1.21 3.51 -0.27", "C 0.03 2.81 0.00", "C 2.49 -2.85 0.34", "C 1.28 -0.74 0.53", "C 2.51 -1.43 0.44", "C 2.51 1.43 0.38", "C 3.73 0.71 0.40", "C 1.25 3.54 0.12", "C 2.48 2.84 0.25", "C 3.73 -0.71 0.42", "C -3.76 0.72 -0.42", "C -2.43 -2.82 -0.41", "C -1.21 -3.51 -0.13", "C -3.74 -0.70 -0.41", "C -2.56 -1.42 -0.84", "C -2.62 1.45 -0.90", "C -1.94 0.70 -1.89", "C -2.46 2.83 -0.48", "C 0.03 -2.83 0.20", "C 1.26 -3.55 0.24", "C -1.95 -0.66 -1.92", "C 0.08 -1.47 0.48"]}, "run_times": ["relaxation with r²SCAN+rVV10 in our DFT code (2 atoms): 4 s on 8 vCPUs (AMD EPYC).", "starting structures, relaxed by the learned potential PET-MAD-S 1.6 (72 atoms): 62 s on 4 vCPUs (AMD EPYC).", "r²SCAN+rVV10 relaxations in our DFT code, with searches for lower electronic states, 6 runs (72 to 73 atoms): 69 to 410 s each on 16 vCPUs (AMD EPYC).", "a search for resting places and paths, by the learned potential PET-MAD-S 1.6 (73 atoms): 834 s on 8 vCPUs (Intel Xeon).", "r²SCAN+rVV10 climbing elastic band in our DFT code, with a search for lower electronic states at its top (73 atoms): 2,067 s on 16 vCPUs (AMD EPYC).", "single points in our DFT code, with searches for lower electronic states, by r²SCAN+rVV10, rev-vdW-DF2, RPBE, 4 runs (1 to 73 atoms): 35 to 1,237 s each on 16 vCPUs (AMD EPYC, Intel Xeon).", "HSE06+rVV10 single point in our DFT code, started from r²SCAN+rVV10's, with searches for lower electronic states, 4 runs (1 to 73 atoms): 17 to 34 s each on one H200.", "single points in our DFT code, with searches for lower electronic states, by r²SCAN+rVV10 (72 atoms): 253 s on 16 vCPUs (AMD EPYC).", "r²SCAN+rVV10 relaxation of the solid metal in our DFT code (2 atoms): 10 s on 8 vCPUs (AMD EPYC)."]}